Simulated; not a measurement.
{"property": "capture of carriers at a defect's level", "host": "silicon", "formula": "Si", "space_group": "Fd-3m", "defect": "Au on a site of Si next to Se on a site of Si", "symbol": "Au_Si–Se_Si", "level": "(+1/0)", "series": ["Capture at the levels of Au_Si–Se_Si in silicon", "Capture at the (+1/0) level of Au_Si in silicon, alone and with a neighbouring defect", "Capture at the (+1/0) level of Se_Si in silicon, alone and with a neighbouring defect"], "method": "Every value is calculated by DFT, and not measured, in our plane-wave PAW DFT code. Each is under its method's name: the screened hybrid HSE06; DD-r²SCAN, which is r²SCAN with a share of 1/ε∞ = 0.089 of unscreened exact exchange; the middle-range hybrid HISS; or plain r²SCAN, whose gap is too narrow. The cell has 216 sites, on r²SCAN's lattice, with a shifted 2×2×2 k-mesh and smooth cutoffs centred on 330 eV (HSE06 and HISS) and 450 eV (DD-r²SCAN and r²SCAN). Each charge's start came from a search of many sites, shapes and spins in r²SCAN and HSE06, on an earlier build. HSE06 relaxed those starts. To find two states that a downhill path joins, one charge's structure is then given the other charge and relaxed. Each method relaxed both states at those spins, and followed each along the line through the minima, with closed shells kept unpolarised. Lower electronic states were searched for at both minima's structures, and not at the other points. The points take a looser SCF tolerance than the default, which moved a test's energy by under 0.2 meV. Where the carrier leaves its orbital on the defect, the difference of the two curves is extended as a straight line. Levels have Kumagai and Oba's correction (Phys. Rev. B 89, 195205), and count from that method's own band edges. Cross-sections follow Alkauskas, Yan and Van de Walle (Phys. Rev. B 90, 075202), on each method's anharmonic curves. All take HSE06's electron–phonon coupling with the bands within 26 meV of the edge, uncorrected for the cell's charge, and a point charge's Sommerfeld factor at HSE06's harmonic mean mass. That analysis is by our own code. There is no spin–orbit coupling, dispersion term, vibrational entropy or narrowing of the gap by vibrations.", "lab_check": {"result": "This kind missed most of the marks that were set before it was compared with measurements. Only its levels passed. The figures are HSE06's, mostly for Si, Ge and GaN, and no gate oxide or silicon nitride was checked.", "levels": "Passed in HSE06 and DD-r²SCAN, and missed in the other two. 55 of 57 were found, and missed by 0.13 eV on average (10% of the gap), and by up to 0.67. DD-r²SCAN's missed by 0.13, HISS's by 0.18 and r²SCAN's by 0.28. Differences within a host missed by 0.14 eV, which is 90% of their mean size, though those over 0.2 eV had the right sign in 93% of pairs. The only three in oxides (Ga₂O₃ and ZnO) were all about 0.4 eV too shallow (34 to 71% of their depth). HSE06's gaps of GaN and AlN are 8% too narrow, and the other hybrids' 5 to 16% too wide. Oxides' gaps may be further off.", "relaxation_energies": "Missed. 20 were too large by 0.17 eV on average (53% of the measured mean), as an offset and not a factor, and the other hybrids' were larger still. In GaN about 0.07 eV of that comes from how the measured ones are defined. Changes within a host were good to 28%, and those over 0.1 eV had the right sign in 96% of pairs. Ten phonon energies were 37% too low, largely as they leave out the ions beyond the cell.", "light": "Missed. All 16 energies were too low, by 0.45 eV on average (17%; DD-r²SCAN's missed by 12% and HISS's by 11%) and by up to 1.3 in ZnO, though changes over 0.2 eV within a host all had the right sign. Ten widths in GaN were within 11% on average, but their order was unreliable.", "cross_sections": "Missed badly. 30 of 44 got a value. The 16 that release under three times their relaxation energy were off by a median factor of 10, and by up to 10⁵. The other 14 were off by a median factor of about 6,000, and by up to 10¹⁰ or more, nearly all too low, as were all 7 at attractive centres.", "barriers": "Missed. The cross-sections' own had a value for only 11, which missed by 0.02 eV on average, or as much as their size. Of the 16 classical barriers on the curves, 8 were under 0.1 eV, and the rest were 0.12 to 2.3 eV. So a high barrier or a small cross-section here doesn't show that the real capture is slow."}, "known_error": "A random sample, of 69 levels of 25 defects, was repeated in HSE06 in a cell about twice as large, at one k-point. In gaps over 2 eV the levels moved by 0.3% of the gap on average, the relaxation energies by 1.5% of their mean and the barriers by 5% of theirs. In narrower gaps those were 1.3%, 7% and 27%, the last mostly in a few cases. Cross-sections typically moved under twofold, but at worst by over 10⁵ (in Ge). By the later, fuller set of those repeats, about one in nine distances between the minima, and one in seven Huang–Rhys factors, moved by 10% or more. Searching 26 crossings in all coordinates changed their barriers by about 20% of their mean, and lowered 5 by over 0.1 eV. In a small cell, VASP's HSE06 repeated 172 sums of the two relaxation energies to 0.3% of their mean in the wider gaps, and to 0.5% in the narrower. In one more it ended in another electronic state, and was 55% higher. A barrier that rests on an extended curve is rough. Searching 61 defects again, with three times the random moves, found a lower state at 7 of their 183 stable charges (4%).", "definitions": "Q is the mass-weighted distance along the straight line from the higher charge's minimum (x = 0) to the lower's (x = 1). A charge's relaxation energy is its energy at the other's structure above its own minimum. Its phonon energy is from the cell's curvature along Q about that minimum, and its Huang–Rhys factor counts the phonons in its relaxation. A barrier on the curves is the least classical energy at which the two states meet, with the carrier at its band's edge. Tunnelling or a crossing off the line can make a real activation energy far lower, and a repulsive centre's field adds to it. Marcus's is (released − λ)²/4λ, for the mean relaxation energy λ, where the two are within twofold. A capture is inverted if it releases more than the final charge's relaxation energy. Light's energies are vertical ones, between the level and that band's edge. They're given where they lie in the gap and both charges keep the carrier on the defect, and don't show that it glows. A width is at half height, for a Gaussian. It takes one vibration along the line for all those in the cell, and so is narrower than they would give wherever soft and stiff ones both take part. A cross-section is for direct capture by many phonons alone, into one final structure, and is the coefficient over √(3kT/m), with the density-of-states mass. It leaves out capture through excited or hydrogen-like states, other vibrations, Auger capture and light, so a real one can be far larger. The carrier is taken to be in its band, though many oxides trap holes by themselves. A host's atom between the sites, with an empty site beside it, has sometimes just swung aside by about 1 Å, with its bonds whole. A small v is a vacancy.", "notes_with_values_in_HSE06_unless_they_name_another_method": ["Some of these results are doubtful; see the notes after them."], "band_gap_eV": {"HSE06": 1.14, "DD-r²SCAN": 1.15, "HISS": 1.42, "r²SCAN": 0.77}, "level_above_valence_band_eV": {"HSE06": 0.51, "DD-r²SCAN": 0.51, "HISS": 0.68, "r²SCAN": 0.33}, "distance_between_the_minima_u½Å": {"HSE06": 2.58, "DD-r²SCAN": 2.52, "HISS": 2.52, "r²SCAN": 2.39}, "longest_move_of_an_atom_Å": {"HSE06": 0.14, "DD-r²SCAN": 0.13, "HISS": 0.13, "r²SCAN": 0.13}, "states": [{"charge": 1, "net_spin_μB": 2, "structure_in_HSE06": "One Se lies on a 4-fold site of Si, with 3 Si at 2.43 Å and 1 Au at 2.72 Å. One Au lies on a 4-fold site of Si, with 3 Si at 2.40 Å and 1 Se at 2.72 Å. Those two atoms are 2.72 Å apart.", "relaxation_energy_eV": {"HSE06": 0.17, "DD-r²SCAN": 0.16, "HISS": 0.19, "r²SCAN": 0.14}, "phonon_energy_meV": {"HSE06": 15, "DD-r²SCAN": 15, "HISS": 16, "r²SCAN": 15}, "Huang_Rhys_factor": {"HSE06": 11.0, "DD-r²SCAN": 11.0, "HISS": 12.0, "r²SCAN": 9.7}}, {"charge": 0, "net_spin_μB": 1, "structure_in_HSE06": "One Se lies on a 4-fold site of Si, with 3 Si at 2.42 Å and 1 Au at 2.76 Å. One Au lies on a 4-fold site of Si, with 3 Si at 2.35 to 2.39 Å and 1 Se at 2.76 Å. Those two atoms are 2.76 Å apart.", "relaxation_energy_eV": {"HSE06": 0.15, "DD-r²SCAN": 0.15, "HISS": 0.17, "r²SCAN": 0.11}, "phonon_energy_meV": {"HSE06": 14, "DD-r²SCAN": 14, "HISS": 15, "r²SCAN": 14}, "Huang_Rhys_factor": {"HSE06": 11.0, "DD-r²SCAN": 11.0, "HISS": 11.0, "r²SCAN": 7.9}}], "electron_capture": {"reaction": "Au_Si–Se_Si(+1) + e⁻ → Au_Si–Se_Si(0)", "centre": "attractive", "energy_released_eV": {"HSE06": 0.63, "DD-r²SCAN": 0.64, "HISS": 0.74, "r²SCAN": 0.45}, "barrier_rests_on_an_extended_curve_in": "HSE06, DD-r²SCAN, HISS and r²SCAN", "barrier_on_the_curves_eV": {"HSE06": 0.42, "DD-r²SCAN": 0.45, "HISS": 0.54, "r²SCAN": 0.2}, "Marcus's_barrier_eV": {"HSE06": 0.34, "DD-r²SCAN": 0.37, "HISS": 0.44, "r²SCAN": 0.2}, "emitted_light_eV": {"HSE06": 0.48, "DD-r²SCAN": 0.49, "HISS": 0.57, "r²SCAN": 0.33}, "its_width_at_0_K_eV": {"HSE06": 0.11, "DD-r²SCAN": 0.1, "HISS": 0.11}, "absorbed_light_that_frees_the_carrier_eV": {"HSE06": 0.8, "DD-r²SCAN": 0.8, "HISS": 0.92, "r²SCAN": 0.59}, "doubts_on_the_cross_section": "In HSE06 the capture releases over three times its relaxation energy, where one vibration gives far too little, and other routes usually take over. The coupling along the line is very weak, as it is where symmetry forbids it, so other vibrations, or a band just past the edge, may carry the capture. An attractive centre often captures much faster through its hydrogen-like states.", "direct_multiphonon_cross_section_at_300_K_cm²": {"HSE06": 2.2e-21, "DD-r²SCAN": 9.8e-22, "HISS": 5.9e-23, "r²SCAN": 1.5e-18}, "its_range_among_the_hybrids_in_decades": 1.6, "in_HSE06": {"coupling_eV_per_u½Å": 0.001, "coupling_taken_at": "Au_Si–Se_Si(0)", "Sommerfeld_factor_at_300_K": 7.4, "coefficient_at_300_K_cm³_per_s": 4.5e-14, "cross_section_cm²": {"150 K": 2.5e-24, "450 K": 6.3e-20}, "its_activation_energy_near_300_K_eV": 0.24}}, "hole_capture": {"reaction": "Au_Si–Se_Si(0) + h⁺ → Au_Si–Se_Si(+1)", "centre": "neutral", "energy_released_eV": {"HSE06": 0.51, "DD-r²SCAN": 0.51, "HISS": 0.68, "r²SCAN": 0.33}, "barrier_rests_on_an_extended_curve_in": "HSE06, DD-r²SCAN, HISS and r²SCAN", "barrier_on_the_curves_eV": {"HSE06": 0.19, "DD-r²SCAN": 0.22, "HISS": 0.34, "r²SCAN": 0.06}, "Marcus's_barrier_eV": {"HSE06": 0.18, "DD-r²SCAN": 0.2, "HISS": 0.36, "r²SCAN": 0.08}, "emitted_light_eV": {"HSE06": 0.34, "DD-r²SCAN": 0.35, "HISS": 0.5, "r²SCAN": 0.18}, "its_width_at_0_K_eV": {"HSE06": 0.12, "DD-r²SCAN": 0.11, "HISS": 0.13, "r²SCAN": 0.11}, "absorbed_light_that_frees_the_carrier_eV": {"HSE06": 0.66, "DD-r²SCAN": 0.66, "HISS": 0.85, "r²SCAN": 0.44}, "direct_multiphonon_cross_section_at_300_K_cm²": {"HSE06": 8.1e-17, "DD-r²SCAN": 3.7e-17, "HISS": 5.8e-19, "r²SCAN": 3.6e-15}, "its_range_among_the_hybrids_in_decades": 2.1, "in_HSE06": {"coupling_eV_per_u½Å": 0.013, "coupling_taken_at": "Au_Si–Se_Si(+1)", "Sommerfeld_factor_at_300_K": 1.0, "coefficient_at_300_K_cm³_per_s": 1.3e-09, "cross_section_cm²": {"150 K": 2.1e-18, "450 K": 4e-16}, "its_activation_energy_near_300_K_eV": 0.12}}, "agreement_between_methods": {"the_level_lies": {"in the gap's lower half": "HSE06, DD-r²SCAN, HISS and r²SCAN"}, "the_lower_barrier_on_the_curves_is": {"the hole's": "HSE06, DD-r²SCAN, HISS and r²SCAN"}, "the_electron's_capture_is": {"inverted": "HSE06, DD-r²SCAN, HISS and r²SCAN"}, "the_hole's_capture_is": {"inverted": "HSE06, DD-r²SCAN, HISS and r²SCAN"}, "range_of_λ_among_the_hybrids_as_percent_of_its_mean": 12}, "atoms_in_HSE06": {"orbital_that_takes_the_carrier": "By Löwdin's projections at x = 0.5 and one k-point, which can make like atoms differ, it has 25% on Si2 (mostly p), 25% on Si3 (mostly p) and 10% on Au1 (mostly d), and 13% on the half of the atoms that is furthest from the defect.", "bonds_and_near_distances_that_change_most_Å_from_+1_to_0": ["Si3–Au1 2.400 → 2.351", "Si2–Au1 2.400 → 2.351", "Si3–Si8 2.343 → 2.304", "Si7–Si2 2.343 → 2.304", "Se1–Au1 2.724 → 2.761", "Si9–Si8 2.361 → 2.330"], "columns": "atom | place at x = 0, in Å from the defect's middle | move to x = 1, in Å | moments at x = 0 and 1, in μB", "nearest_atoms": ["Se1 | 0.79 0.79 0.79 | -0.03 -0.02 -0.03 | 0.02 0.01", "Au1 | -0.79 -0.79 -0.79 | 0.00 -0.14 0.00 | 0.42 0.22", "Si1 | -2.12 0.70 -2.12 | 0.06 -0.05 0.06 | 0.22 0.20", "Si2 | -2.12 -2.12 0.70 | -0.06 0.08 0.05 | 0.22 0.06", "Si3 | 0.70 -2.12 -2.12 | 0.05 0.08 -0.06 | 0.22 0.06", "Si4 | 2.14 2.14 -0.70 | -0.01 -0.02 0.00 | 0.01 0.00", "Si5 | -0.70 2.14 2.14 | 0.00 -0.02 -0.01 | 0.01 0.00", "Si6 | 2.14 -0.70 2.14 | -0.02 0.01 -0.02 | 0.01 0.01", "Si7 | -3.42 -0.69 2.03 | -0.06 0.00 0.07 | 0.05 0.00", "Si8 | 2.03 -0.69 -3.42 | 0.06 0.00 -0.06 | 0.05 0.00", "Si9 | 3.41 -2.05 -4.77 | 0.04 0.00 -0.04 | 0.03 0.00"]}, "curves_in_HSE06": {"columns": "x | Q in u½Å | the cell's energy in eV above its own minimum, of Au_Si–Se_Si(+1) | of Au_Si–Se_Si(0). Brackets mark a point that the curve leaves out, as one charge's electrons are changing their state there or before it, and a dash one that wasn't obtained.", "points": ["-3.96 | -10.22 | 2.562 | –", "-2.84 | -7.32 | 1.380 | –", "-1.84 | -4.74 | 0.594 | –", "-0.90 | -2.31 | 0.143 | (0.278)", "0.00 | 0.00 | 0.000 | 0.155", "0.25 | 0.64 | 0.011 | 0.087", "0.50 | 1.29 | 0.043 | 0.039", "0.75 | 1.93 | 0.097 | 0.010", "1.00 | 2.58 | 0.170 | 0.000", "1.95 | 5.03 | 0.609 | 0.141", "2.95 | 7.61 | (1.268) | 0.605", "3.95 | 10.19 | (2.105) | 1.407", "4.99 | 12.86 | – | 2.603"]}, "host_crystal": {"primitive_cell_Å": ["0.0000 2.7221 -2.7221", "-2.7221 -2.7221 0.0000", "0.0000 2.7221 2.7221"], "supercell_matrix": [[-3, -6, -3], [-3, 0, 3], [-3, 0, -3]], "nearest_image_Å": 16.3, "means_over_directions_in_HSE06": {"optical_permittivity": 11.22, "static_permittivity": 11.2}, "masses_of_one_band_and_valley_in_HSE06": {"electron": {"density_of_states": 0.32, "harmonic_mean": 0.26}, "hole": {"density_of_states": 0.57, "harmonic_mean": 0.22}}}, "notes_on_the_results": {"notes_with_values_in_HSE06_unless_they_name_another_method": ["Au_Si–Se_Si(+1) has parallel spins that are shared among several atoms, which a hybrid's single determinant may favour too much.", "In the search for starts Au_Si–Se_Si(+1) had another spin within 0.1 eV, so its spin is undecided.", "In r²SCAN the carrier changes its orbital on the defect between the minima. The curves keep to one orbital, so barriers beyond that change are less sure."]}, "run_times": ["HSE06 relaxation and search for lower electronic states in our DFT code, 3 runs (216 atoms): 39 to 70 s each on one H100.", "HSE06 in our DFT code: both charges' relaxations, the points of both curves, and the searches for lower electronic states (216 atoms): 350 s on one H100.", "HSE06 relaxation of the perfect supercell, and band edges in the primitive cell, in our DFT code (216 atoms): 14 s on one H100.", "HSE06 electron–phonon couplings with the band edges in our DFT code (216 atoms): 337 s on one H100.", "DD-r²SCAN in our DFT code: both charges' relaxations, the points of both curves, and the searches for lower electronic states (216 atoms): 784 s on one H100.", "DD-r²SCAN relaxation of the perfect supercell, and band edges in the primitive cell, in our DFT code (216 atoms): 22 s on one H200.", "HISS in our DFT code: both charges' relaxations, the points of both curves, and the searches for lower electronic states (216 atoms): 394 s on one H100.", "HISS relaxation of the perfect supercell, and band edges in the primitive cell, in our DFT code (216 atoms): 37 s on one H200.", "r²SCAN in our DFT code: both charges' relaxations, the points of both curves, and the searches for lower electronic states (216 atoms): 5,442 s on 32 vCPUs (AMD EPYC 9755).", "r²SCAN relaxation of the perfect supercell, and band edges in the primitive cell, in our DFT code (216 atoms): 46 s on 32 vCPUs (AMD EPYC)."]}